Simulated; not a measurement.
{"formula": "Sr4RhSb", "space_group": "C2/c", "property": "magnetic moments under pressure", "method": {"name": "r²SCAN, from cells of slightly less and more volume with the shape and atoms relaxed, at 0 K", "program": "dft", "known_error": "In our tests of r²SCAN on three strongly magnetic metals, the net moment's fall with pressure was within 12% of the measured one in two of them, but three times too small in YFe₂, and in 29 crystals whose d ln m/d ln V was 1 or more, another meta-GGA found no magnetic order in half, and typically differed by a factor of two in the rest."}, "notes": ["The values leave out spin–orbit coupling."], "caution": "Some of these results are doubtful; see the notes after them.", "values": {"log_moment_slope_with_log_volume": 0.05, "hydrostatic_bulk_modulus_GPa": 23.7}, "structure": {"cell": {"a": 9.988, "b": 14.675, "c": 6.984, "beta": 121.51}, "sites": [["Sr", "8f", 0.117, 0.1725, 0.0854], ["Sr", "8f", 0.2198, 0.4423, 0.2957], ["Rh", "4e", 0, 0.0005, 0.25], ["Sb", "4e", 0, 0.6329, 0.25]], "relaxed_in": "r²SCAN", "starting_structure": "a calculated one from the Alexandria database"}, "ground_state": {"method": "r²SCAN", "program": "dft", "energy_above_hull_meV_per_atom": 57, "magnetic_order": "ferromagnetic", "kind_of_order_is_decided_in_this_method": false}, "notes_on_the_results": {"notes": ["With 2% less and more volume (steps of 0.02 in ln V), and the shape and atoms relaxed, in the same magnetic order, the pressure changes by +0.49 and −0.46 GPa, which is a bulk modulus of 23.7 GPa. Each 1% of volume changes a by 0.38%, b by 0.39% and c by 0.45%, and the angles too.", "The integral of the spin density's size, which is 0.15 μB per atom, changes by −0.14% when squeezed and by +0.05% when stretched, so d ln m/d ln V is 0.05. The net moment changes by +0.011 and −0.008 μB per formula unit.", "Its elastic constants didn't settle whether the structure is mechanically stable, and these results are for it with its symmetry kept.", "The remaining notes are on the crystal's structure and ground state.", "DFT often gives a metal weak moments that the real one lacks, so this one's may not be real."]}, "run_times": {"this_property": ["r²SCAN relaxation in a fixed cell, 7 runs (12 atoms, 245 k-points, spin-polarised): from 86 s to 3.0 min (both of those: 3 steps) on 16 vCPUs, summing to 14 min."]}}